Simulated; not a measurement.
{"fragment": "Zr(C2H4)Cp2Cl", "formula": "ZrC12H14Cl", "abbreviations": {"Cp": "cyclopentadienyl, C5H5"}, "face": "D0₂₃-ZrAl₃(110)", "about": "Part of a network of reactions for the thermal atomic layer deposition of ZrAl3 on itself. The slab was cut from the crystal at rev-vdW-DF2's lattice (a = 4.007, c = 17.296 Å), and is 8.6 Å thick, with its lowest 57% of atoms held and Al outermost. In rev-vdW-DF2 it had the lowest surface energy of 26 endings of 5 low-index faces that aren't polar, each in its smallest cell, at chemical potentials midway between those of the film's equilibria with its two neighbouring solids. In rev-vdW-DF2's tests of this slab with Cl, CO and an adatom, a finer k-mesh than the energies' moved an energy of adsorption by up to 0.03 eV (1.9%), a wider cell (where the site was the same) by 0.01 eV (0.7%), and more held layers by 0.05 eV (3.6%), where the percentages are of those energies' mean size. The film is taken to be this form of the crystal, though it may grow in another, or be amorphous.", "method": "Plane-wave PAW DFT. rev-vdW-DF2 made the structures and vibrations, from starts that learned potentials proposed, and r²SCAN+rVV10, optB88-vdW and RPBE are single points on those structures. optB88-vdW is close kin to rev-vdW-DF2, so their agreement shows little, and RPBE has no dispersion, so it binds large fragments too weakly. A star marks what is adsorbed. Each fragment is alone in its cell on a clean face, where a film that grows is crowded and rough. Energies are electronic, with no zero-point energy unless they say so. The slab is Al110Zr30, with its lowest 80 atoms held, in a cell of 2.45 nm² by 30 Å, with a dipole correction. Its k-mesh is 2×2 shifted for structures and 2×2 shifted for energies, which are extrapolated from a Gaussian smearing of 0.2 eV. Each energy had a search for lower electronic states. rev-vdW-DF2's also tested for a magnet, and the other methods have spin only where it found one. Free molecules and solids were relaxed in rev-vdW-DF2 too, in cells and meshes of their own, and each method has one cutoff for them and the slab. Atoms count as bonded within 1.22 times the sum of their covalent radii plus 0.1 Å, and hollows of different stacking aren't told apart. Wavenumbers are with the slab held still, so by the reduced mass the stretch of a bond to one of its atoms is too low, by up to about half where that atom is much the lighter.", "search": "The learned potential PET-MAD relaxed 112 starts, which were made by docking it at random sites. It then tried 96 changes to the lowest. Another learned potential relaxed 144 more starts. DFT relaxed 4 of the proposed structures.", "known_errors": ["Against 9 binding energies of H, O and small molecules on Ru, Rh and Ir, derived from measurements, the mean absolute error was 0.33 eV (29% of the mean size) in rev-vdW-DF2, 0.49 (43%) in r²SCAN+rVV10, 0.33 (29%) in optB88-vdW and 0.29 (25%) in RPBE. In rev-vdW-DF2, all of them were too strong. RPBE's error is mostly that of NH₃ and two alkanes, which it binds too weakly or not at all. In rev-vdW-DF2, 7 differences between them of over 0.2 eV (0.61 on average) were 25% off, and 100% had the right sign. So rev-vdW-DF2 missed our pass mark (0.2 eV and 25%, with differences under 50% off and 85% right in sign). Trends between faces are barely tested. No measured case had a halogen, a precursor or a large ligand, or was on Mo or a compound.", "In all 26 whole reactions that were checked against tabulated enthalpies (of metal halides, carbonyls and RuO₄), all four methods put the way from the gaseous precursor to the film too far uphill, by a mean 1.6 to 1.9 eV a molecule (47% to 57% of the mean size). Their spread doesn't show this error, and how it's shared among the steps is unknown.", "A random 75 early fragments were searched again, about three times as hard and from another seed. In rev-vdW-DF2 that found a state over 0.1 eV lower (3% of a mean formation energy) in 6 of them, by at most 0.8 eV. The larger ones among them had had about 50 to 65 starts on PET-MAD, where later ones have 112."], "first_starts_that_became_something_else_on_PET-MAD": {"Zr(C2H4)Cp2* + Cl*": 6, "ZrCp2Cl* + C2H4*": 1}, "formation_energy_eV": {"reaction": "Zr(solid) + 12 CH4(g) + HCl(g) → Zr(C2H4)Cp2Cl* + 17.5 H2(g)", "rev-vdW-DF2": 8.66, "r²SCAN+rVV10": 9.92, "optB88-vdW": 8.33, "RPBE": 11.82, "range": "3.49 eV, 36% of their mean size (1.59 eV without RPBE)", "signs": "agree"}, "in_rev-vdW-DF2": {"bonded": "C to 1 Al; Cl to 1 Al", "bonds_to_the_slab_Å": {"C2–Al(s)": [2.08], "Cl28–Al(s)": [2.38]}, "own_bonds_Å": {"Zr1–C2": 2.45, "Zr1–C5": 2.29, "C2–C5": 1.49, "Zr1–C8": 2.54, "Zr1–C10": 2.55, "C8–C10": 1.42, "Zr1–C12": 2.5, "C10–C12": 1.41, "Zr1–C14": 2.48, "C12–C14": 1.43, "Zr1–C16": 2.52, "C8–C16": 1.42, "C14–C16": 1.42, "Zr1–C18": 2.56, "Zr1–C20": 2.52, "C18–C20": 1.42, "Zr1–C22": 2.5, "C20–C22": 1.42, "Zr1–C24": 2.49, "C22–C24": 1.42, "Zr1–C26": 2.54, "C18–C26": 1.41, "C24–C26": 1.43, "Zr1–Cl28": 2.73}, "bader_charge_e": -0.85, "bader_charges_e": {"Zr1": 1.91, "C2": -0.68, "C5": -0.3, "C8": -0.16, "C10": -0.12, "C12": -0.16, "C14": -0.16, "C16": -0.12, "C18": -0.12, "C20": -0.14, "C22": -0.14, "C24": -0.16, "C26": -0.14, "Cl28": -0.81}, "work_function_eV": {"clean": 4.21, "with_it": 3.73}, "largest_move_of_a_slab_atom_Å": 0.24, "poses_and_their_eV_above_it_on_the_structures_mesh": [["C to 1 Al; Cl to 1 Al", 0.0], ["C to 1 Al (×2)", 0.06], ["C to 1 Al (×2); Cl to 1 Al", 0.27], ["C to 1 Al (×2); Cl to 1 Al", 0.3]], "structure_Å": "Zr1 0.00 0.00 3.97; C2 0.25 1.26 1.88; H3 0.38 0.19 1.62; H4 -0.83 1.47 2.01; C5 1.13 1.74 2.99; H6 2.20 1.60 2.77; H7 0.94 2.76 3.31; C8 1.99 -1.41 3.23; H9 2.33 -1.37 2.20; C10 1.04 -2.32 3.75; H11 0.51 -3.08 3.18; C12 0.86 -2.05 5.13; H13 0.19 -2.58 5.80; C14 1.73 -0.97 5.47; H15 1.86 -0.54 6.46; C16 2.43 -0.58 4.30; H17 3.19 0.20 4.24; C18 -1.33 2.06 4.71; H19 -1.24 2.98 4.13; C20 -0.48 1.68 5.79; H21 0.34 2.26 6.19; C22 -0.93 0.41 6.25; H23 -0.51 -0.15 7.09; C24 -2.01 0.00 5.44; H25 -2.57 -0.93 5.53; C26 -2.26 1.03 4.49; H27 -3.03 1.02 3.71; Cl28 -1.76 -1.45 2.47; Al(s) 0.59 1.86 -0.08; Al(s) -1.57 -1.78 0.12"}, "run_times": ["a search for a fragment's poses with the learned potential PET-MAD (168 atoms): 2,260 s on 16 vCPUs (AMD EPYC).", "relaxations with a learned potential, and not DFT (168 atoms): 33 s on one shared H100.", "rev-vdW-DF2 relaxation of a slab, 5 runs (140 to 168 atoms): 65 to 4,523 s each on 16 vCPUs (AMD EPYC, Intel Xeon).", "rev-vdW-DF2 single point on a slab, with a search for lower electronic states, 4 runs (140 to 168 atoms): 97 to 1,508 s each on 16 vCPUs (AMD EPYC, Intel Xeon).", "r²SCAN+rVV10 single point on a slab, with a search for lower electronic states, 2 runs (140 to 168 atoms): 175 to 181 s each on 16 vCPUs (AMD EPYC).", "optB88-vdW single point on a slab, with a search for lower electronic states, 2 runs (140 to 168 atoms): 56 to 97 s each on 16 vCPUs (AMD EPYC, Intel Xeon).", "RPBE single point on a slab, with a search for lower electronic states, 2 runs (140 to 168 atoms): 41 to 68 s each on 16 vCPUs (AMD EPYC).", "rev-vdW-DF2 force constants of an adsorbate by finite differences in the DFT code, 5 runs (168 atoms): 1,162 to 3,106 s each on 16 vCPUs (AMD EPYC, Intel Xeon)."]}